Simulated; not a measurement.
{"formula": "CaSiN2", "space_group": "P2_1/c", "property": "spin–orbit splittings at the band edges", "method": {"name": "r²SCAN with spin–orbit coupling", "program": "dft", "known_error": "In our tests on 11 semiconductors with no atom heavier than tellurium, r²SCAN's split-off energies were typically 5% under the measured ones (in Carrier and Wei, arXiv:cond-mat/0403409), while its gaps are usually too narrow, and its spin splittings have had only one test against measurement (Sakano et al., arXiv:1205.3005)."}, "notes": ["The bands, and so the gap, were made self-consistent with spin–orbit coupling, with no atom moved.", "The crystal has an inversion, which with time reversal keeps every level twofold, so no band's spins are split.", "Coordinates of k are in the reciprocal axes of the conventional cell.", "The remaining notes are on the crystal's structure and ground state.", "The gap in r²SCAN is typically 20 to 30% too narrow, by our tests."], "values": {"r²SCAN_gap_without_the_coupling_eV": 4.23, "r²SCAN_gap_with_the_coupling_eV": 4.23, "valence_top_at": "near k = (0, 0.46, 0)", "conduction_bottom_at": "near k = (0.36, 0, −0.24)", "valence_spin_splitting_meV": 0, "valence_spin_splitting_coefficient_α_eV_Å": 0, "conduction_spin_splitting_meV": 0, "conduction_spin_splitting_coefficient_α_eV_Å": 0}, "measured": ["Measured on CaSiN2 (orthorhombic, Pbca): optical gap 4.16 eV (powder, diffuse reflection spectrum).", "Measured on CaSiN2 (Pbca): optical gap 4.5 eV (at an unstated temperature, by diffuse reflectance).", "Measured on CaSiN2 (orthorhombic, Pbca): optical gap 4.16 eV (approximate value, diffuse reflection spectrum)."], "structure": {"cell": {"a": 5.621, "b": 7.232, "c": 5.327, "beta": 111.81}, "sites": [["Ca", "4e", 0.1575, 0.092, 0.3224], ["Si", "4e", 0.3984, 0.6414, 0.4043], ["N", "4e", 0.2745, 0.0804, 0.9309], ["N", "4e", 0.3044, 0.6856, 0.0649]], "relaxed_in": "r²SCAN", "starting_structure": "a calculated one from the Alexandria database"}, "ground_state": {"method": "r²SCAN", "program": "dft", "energy_above_hull_meV_per_atom": 25, "magnetic_order": "none"}, "notes_on_the_results": {"notes": ["Without the coupling, neither edge is a threefold level that lies clear of the other bands, so no split-off energy is given.", "The remaining notes are on the crystal's structure and ground state.", "The crystal lies 25 meV per atom above another structure of this formula, one from our own calculations in space group P2_12_12_1.", "Another structure of this formula, a measured one (COD 4311197) in space group Pbca, lies 10 meV per atom below the crystal."]}, "run_times": {"this_property": ["r²SCAN+SOC single point with band energies (16 atoms, 48 k-points, with a search for the band edges over many further k-points): 13 s on 16 vCPUs (AMD EPYC)."]}}